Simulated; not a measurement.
{"formula": "MnSn2", "space_group": "I4/mcm", "property": "relaxed structure and ground state", "method": {"name": "revPBE+D3", "program": "dft", "in_general": "The crystal is relaxed with density functional theory in a plane-wave PAW code, using revPBE+D3, with spin. That is revPBE, a GGA functional, with the D3(BJ) correction for dispersion forces. DFT starts from a learned potential's guess (PET-MAD or PET-OMat) where that lies near the starting structure, and from the starting structure too where the guess goes far. A few collinear magnetic orders are tried wherever a moment survives, and the relaxation keeps the starting symmetry unless such an order lowers it. All this is at 0 K, for perfectly ordered crystals, without zero-point energy, spin–orbit coupling or a Hubbard U."}, "caution": "Some of these results are doubtful; see the notes after them.", "structure": {"cell": {"a": 6.519, "c": 5.321}, "sites": [["Mn", "4a", 0, 0, 0.25], ["Sn", "8h", 0.1631, 0.6631, 0]], "relaxed_in": "revPBE+D3", "starting_structure": "a measured one from the Crystallography Open Database", "before_relaxation": {"space_group": "I4/mcm", "cell": {"a": 6.644, "c": 5.421}, "sites": [["Mn", "4a", 0, 0, 0.25], ["Sn", "8h", 0.1614, 0.6614, 0]]}}, "values": {"volume_Å3_per_atom": 18.84, "density_g_per_cm3": 8.59, "formation_energy_eV_per_atom": -0.087, "band_gap_eV": 0.0, "magnetic_order": "antiferromagnetic", "net_spin_moment_μB_per_formula_unit": 0.0, "largest_atomic_spin_moment_μB": 2.35}, "measured": ["Measured at 157 K: a = 6.644 Å and c = 5.421 Å (Dong and DiSalvo, Acta Crystallographica E, 2005; COD 2207460). The relaxed volume is 5.5% smaller. In the measured cell, the relaxed fractional coordinates put every atom within 0.02 Å of its measured place."], "notes_on_the_results": {"notes": ["Relaxed MnSn₂: space group I4/mcm, 6 atoms in the primitive cell, 18.84 Å³ per atom, 8.59 g/cm³", "Neighbours: Mn has 2 Mn at 2.66 Å and 8 Sn at 2.78 Å. Sn has 4 Mn at 2.78 Å and 11 Sn at 3.01 to 3.45 Å.", "Formation energy: −0.087 eV per atom, from antiferromagnetic γ-Mn (space group I4/mmm, not its usual form) and white Sn (space group I4_1/amd; revPBE+D3 puts this form 96 meV per atom lower than grey Sn).", "Magnetism: antiferromagnetic, with no net moment. Spins are parallel out to 2.66 Å, and opposed in 1/4 of the Mn–Mn pairs at 4.61 Å and in 1/5 at 5.32 Å. The spins form (110) layers 4.6 Å apart, two up and two down. The moments within atomic spheres, whose radii are about 0.4 of each atom's shortest bond and so grow with it, are Mn ±2.35; Sn ±0.06 and 0.00 μB.", "This is the lowest state found from 16 collinear starts. On the structure relaxed from parallel spins, rougher runs with fewer k-points give the states these energies in meV per Mn, by the share of Mn–Mn pairs that are opposed: this order (none at 2.66 Å and 1/4 at 4.60 Å), −2.5; parallel, 0; none at 2.66 Å and half at 4.60 Å, +6.7; half at 2.66 Å and all at 4.60 Å, +43; all at 2.66 Å and all at 4.60 Å, +147. With each relaxed and with the full k-points, this state lies 4.1 meV per Mn below parallel spins. The list leaves out further states, from +85 up.", "This order shifts atoms by up to 0.02 Å, which is averaged out in the structure above.", "Band gap (revPBE+D3): none, so it is a metal. The density of states at the Fermi level, averaged over about 0.1 eV, is 0.55 per eV per atom."]}, "run_times": {"this_calculation": ["revPBE+D3 single point, 18 runs: from 4 s (6 atoms, 7×7×7 k-mesh, light settings) to 19 s (24 atoms, 72 k-points, spin-polarised, light settings) on 4 vCPUs (AMD EPYC), summing to 2.7 min.", "revPBE+D3 single point, 6 runs (spin-polarised): from 7 s (12 atoms, 180 k-points, light settings) to 25 s (24 atoms, 192 k-points) on 16 vCPUs, summing to 87 s.", "revPBE+D3 relaxation (6 atoms, 7×7×7 k-mesh, spin-polarised, 5 steps): 20 s on 4 vCPUs (AMD EPYC).", "revPBE+D3 relaxation, 5 runs (spin-polarised): from 9 s (12 atoms, 384 k-points, 3 steps) to 28 s (24 atoms, 96 k-points, 5 steps) on 16 vCPUs, summing to 95 s.", "revPBE+D3 single point with band energies (24 atoms, 192 k-points, bands at 112 k-points, spin-polarised): 42 s on 16 vCPUs (AMD EPYC).", "s-dftd3, D3 dispersion energies at several volumes (6 atoms): 1 s on 4 vCPUs (AMD EPYC).", "Together these used 72 vCPU-minutes."]}}